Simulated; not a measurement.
{"formula": "YIr4B4", "space_group": "P4_2/n", "property": "Mössbauer parameters", "of": {"nucleus": "193Ir"}, "method": {"name": "r²SCAN", "program": "dft", "known_error": "These runs use's own PAW data, which differ from the ground state's."}, "notes": ["Spin–orbit coupling is left out, which can move the gradients at and beside Ir. In our tests it moved some heavy elements' by next to nothing, and Bi's in Bi₂Se₃ by over half.", "Where the asymmetry is near 1, the signs and Vzz's axis say little."], "structure": {"origin_choice": 2, "cell": {"a": 7.604, "c": 3.961}, "sites": [["Y", "2a", 0.25, 0.25, 0.25], ["Ir", "8g", 0.0894, 0.6408, 0.1378], ["B", "8g", 0.0274, 0.9072, 0.1396]], "relaxed_in": "r²SCAN", "starting_structure": "a calculated one from the Materials Project"}, "values": {"sites": {"Ir": {"isomer_shift_mm_per_s": 0.11, "quadrupole_splitting_mm_per_s": 2.02, "Vzz_1e21_V_per_m2": 11.8, "asymmetry": 0.82, "Vzz_axis": "at 57° to its shortest bond (to B)"}}}, "ground_state": {"method": "r²SCAN", "program": "dft", "energy_above_hull_meV_per_atom": 0, "magnetic_order": "none"}, "notes_on_the_results": {"notes": ["The parameters are for atoms at rest. Velocities are for the γ ray of 73 keV. The splitting has the sign of eQVzz, for the ground level's tabulated quadrupole moment Q of +751 mb (Stone, IAEA, INDC(NDS)-0833, 2021).", "By Löwdin's projections in the DFT code, Ir's d orbitals hold 7.84 electrons, and dxy + dx²−y² − (dxz + dyz)/2 − dz² is −0.18, with z along the axis of Vzz. These counts move charge from anions to cations, so they compare only between sites with like neighbours, and to about 0.03 electron. A positive imbalance makes Vzz more positive, but uneven p orbitals, which aren't counted, often outweigh it.", "The isomer shift is against Ir metal, from the density at the nucleus by a straight line that is fitted to the measured shifts of 7 sites. So few sites make the known error itself unsure, and five of them are complex ions, which we calculated in salts of our own choice."]}, "run_times": {"this_property": ["r²SCAN single point with electric field gradients (18 atoms, 792 k-points): 54 s on 4 vCPUs (Intel Xeon).", "r²SCAN single point with electric field gradients on a coarser k-mesh as a check (18 atoms, 400 k-points): 41 s on 4 vCPUs (Intel Xeon).", "r²SCAN single point (18 atoms, 400 k-points): 12 s on 16 vCPUs (AMD EPYC).", "Together these used 9.5 vCPU-minutes."]}}